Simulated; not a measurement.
{"formula": "CdZn4Te5", "space_group": "P3m1", "property": "barrier to an ion's migration", "of": {"ion": "Zn", "charge": 2, "mechanism": "vacancy", "path": "the easiest"}, "method": {"name": "r²SCAN+rVV10 in a supercell, on paths from nudged elastic bands in the learned potential PET-MAD", "program": "The DFT code, with UPET 0.3.1 and ASE 3.30 for the paths", "known_error": "For doubly charged ions in crystals without moments we have compared only four barriers with measurements, which plain r²SCAN missed by 0.1 to 0.3 eV, three of them too low."}, "notes": ["The values leave out spin–orbit coupling.", "The remaining notes are on the crystal's structure and ground state.", "The gap in r²SCAN+rVV10 is typically 20 to 30% too narrow, by our tests.", "With spin–orbit coupling a gap in r²SCAN+rVV10 is usually too narrow, so it needn't be nearer the real one than the gap without."], "caution": "The crystal's structure or ground state is in some doubt; see the notes after the results.", "values": {"barrier_eV": null}, "structure": {"cell": {"a": 4.34, "c": 35.983}, "sites": [["Cd", "1a", 0, 0, 0], ["Cd", "1a", 0, 0, 0.2073], ["Zn", "1a", 0, 0, 0.4069], ["Zn", "1a", 0, 0, 0.602], ["Zn", "1a", 0, 0, 0.7971], ["Zn", "1b", "1/3", "2/3", 0.1017], ["Zn", "1b", "1/3", "2/3", 0.3093], ["Zn", "1b", "1/3", "2/3", 0.5044], ["Zn", "1b", "1/3", "2/3", 0.6995], ["Zn", "1b", "1/3", "2/3", 0.8944], ["Te", "1a", 0, 0, 0.0779], ["Te", "1a", 0, 0, 0.2852], ["Te", "1a", 0, 0, 0.4802], ["Te", "1a", 0, 0, 0.6754], ["Te", "1a", 0, 0, 0.8705], ["Te", "1b", "1/3", "2/3", 0.1748], ["Te", "1b", "1/3", "2/3", 0.3827], ["Te", "1b", "1/3", "2/3", 0.5778], ["Te", "1b", "1/3", "2/3", 0.7729], ["Te", "1b", "1/3", "2/3", 0.9675]], "relaxed_in": "r²SCAN+rVV10", "starting_structure": "a calculated one from the Alexandria database"}, "ground_state": {"method": "r²SCAN+rVV10", "program": "dft", "energy_above_hull_meV_per_atom": 18, "magnetic_order": "none"}, "notes_on_the_results": {"notes": ["No barrier is given, since with the charge of Zn as a simple ion, the vacancy's supercell has a filled level that is no lower than the bottom of the crystal's conduction band, so the vacancy wouldn't keep that charge in r²SCAN+rVV10.", "The search ran in the learned potential PET-MAD, in a supercell of 80 atoms that repeats every 8.7 Å, with the crystal's lattice held. The vacancy is made by removing Zn²⁺, against a uniform background charge.", "As the potential relaxes it in this supercell, without DFT, the vacancy is lowest at Zn4. It is 0.12 eV higher at Zn8, 0.12 eV higher at Zn5, 0.21 eV higher at Zn1 and 0.23 eV higher at Zn6. In r²SCAN+rVV10, Zn5 is the lowest, and Zn4 is 0.06 eV higher and Zn8 is 0.23 eV higher.", "Energies are counted from the vacancy's lowest form, and the potential's values, in the same supercell, are in brackets. Those values and all of the potential's other figures below come from structures that the potential relaxed and DFT didn't. The potential's figures are counted from its own lowest form, which it puts 0.12 eV below the one that is lowest in r²SCAN+rVV10. The vacancy's hop calculated in r²SCAN+rVV10 is one from Zn4 to Zn4, of 4.34 Å along a, with its saddle at 1.63 eV (0.68).", "DFT's steps broke off before they had settled the saddle at 1.63 eV, so that energy is only the last step's, and is no result. The potential's own energies, on structures that it relaxed and DFT didn't, give 0.68 eV in this supercell. Taken as they stand, DFT's give a path in the ab plane at 1.63 eV. That figure comes from a run that broke down, so it is no result.", "In the supercell the potential has 0.68 eV for the saddle that limits its own easiest path, and on the same structures, with no atom moved, a second potential, PET-OMat, has 0.72 eV.", "The remaining notes are on the crystal's structure and ground state.", "The ground state's band edges weren't searched for again with spin–orbit coupling, so its gap with that may be too wide."]}, "run_times": {"this_property": ["The learned potential PET-MAD, relaxations and nudged elastic bands for a vacancy's hops, then single points of the smaller cell in PET-OMat (79 atoms, at least 9 paths, minima and saddles relaxed again with 319 atoms): 12 min on 16 vCPUs (AMD EPYC).", "The learned potential PET-MAD, finite-difference Hessian to precondition DFT's steps, 4 runs (79 atoms): 67 to 73 s each on 4 vCPUs (AMD EPYC), summing to 4.7 min.", "r²SCAN+rVV10 single point, 17 runs (79 atoms, 1 k-point, charged cell): 14 to 47 s each on 16 vCPUs, summing to 9.2 min.", "Together these used 6.0 vCPU-hours."]}}